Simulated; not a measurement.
{"formula": "Nb3Te", "space_group": "Pm-3n", "property": "core-level shift in X-ray photoemission", "of": {"line": "Te 3d", "reference": "NiTe₂, in space group 164"}, "method": {"name": "r²SCAN without spin–orbit coupling, with a core electron lifted to the Fermi level on one atom in a supercell of 32 atoms, and the valence electrons relaxed (ΔSCF). Our own script subtracts the reference crystal's result", "program": "VASP 6.6.1", "known_error": "In our tests on 43 lines of metals it missed the measured shifts by 0.3 eV on average, and Pd's and Pt's in intermetallics were about 0.6 too high."}, "notes": ["A positive shift is a higher binding energy than the reference's. The initial-state part is from the level's depth in the ground state, and the screening part is positive where the hole is screened less well than in the reference. Satellites, vibrations and surfaces are left out.", "The level's depth is from the crystal's own cell, and the screening part from two runs of the supercell with the same settings, with the hole and without. There the hole's atom is a species of its own, and the others may have softer PAW files.", "The reference was calculated at its measured structure.", "The remaining notes are on the crystal's structure and ground state.", "The measured crystal that matches it was made under high pressure, and may be only metastable at normal pressure."], "values": {"binding_energy_from_the_fermi_level_eV": 574.35, "binding_energy_shift_eV": 1.73, "initial_state_part_eV": 1.2, "screening_part_eV": 0.52, "counted_from": "the Fermi level", "reference_counted_from": "the Fermi level"}, "structure": {"cell": {"a": 5.269}, "sites": [["Nb", "6c", 0.25, 0, 0.5], ["Te", "2a", 0, 0, 0]], "relaxed_in": "r²SCAN", "starting_structure": "a measured one from the Crystallography Open Database"}, "ground_state": {"method": "r²SCAN", "program": "our DFT code", "energy_above_hull_meV_per_atom": 29, "magnetic_order": "none"}, "run_times": {"this_property": ["VASP, r²SCAN ground state with its core levels, 2 runs: 87 s (3 atoms, 3,757 k-points) and 95 s (8 atoms, 686 k-points) on 16 vCPUs (AMD EPYC).", "VASP, r²SCAN ΔSCF core-level binding energy from a ground state and a core-hole run, 2 runs: 8.4 min (32 atoms, 4×4×4 k-mesh) and 10 min (54 atoms, 25 k-points) on 16 vCPUs.", "Together these used 5.7 vCPU-hours.", "Its runs, timed or not, include those on its reference."]}}